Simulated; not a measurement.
{"formula": "SrRu4Sb12", "space_group": "Im-3", "property": "Mössbauer parameters", "of": {"nucleus": "99Ru"}, "method": {"name": "r²SCAN", "program": "dft", "known_error": "In our tests its isomer shifts missed 11 measured ones by 0.06 mm/s on average, of a range of 1.9."}, "notes": ["The parameters are for atoms at rest. Velocities are for the γ ray of 89.4 keV. The coupling is eQVzz, for the excited level's tabulated quadrupole moment Q of +231 mb (Stone, IAEA, INDC(NDS)-0833, 2021).", "The isomer shift is against Ru metal, from the density at the nucleus by a straight line that is fitted to the measured shifts of 11 sites. Four of those are complex ions, which we calculated in salts of our own choice. We haven't compared this nucleus's calculated couplings with measured ones.", "Spin–orbit coupling is left out, which can move the gradients at and beside Sb. In our tests it moved some heavy elements' by next to nothing, and Bi's in Bi₂Se₃ by over half."], "structure": {"cell": {"a": 9.355}, "sites": [["Sr", "2a", 0, 0, 0], ["Ru", "8c", 0.25, 0.25, 0.25], ["Sb", "24g", 0, 0.1586, 0.3433]], "relaxed_in": "r²SCAN", "starting_structure": "a calculated one from the Materials Project"}, "values": {"sites": {"Ru": {"isomer_shift_mm_per_s": -0.52, "quadrupole_coupling_mm_per_s": 0.42, "Vzz_1e21_V_per_m2": 5.48, "asymmetry": 0, "Vzz_axis": "along ⟨111⟩"}}}, "ground_state": {"method": "r²SCAN", "program": "dft", "energy_above_hull_meV_per_atom": 0, "magnetic_order": "none"}, "notes_on_the_results": {"notes": ["By Löwdin's projections, Ru's d orbitals hold 7.65 electrons, and dxy + dx²−y² − (dxz + dyz)/2 − dz² is −0.02, with z along the axis of Vzz. These counts move charge from anions to cations, so they compare only between sites with like neighbours, and to about 0.03 electron. A positive imbalance makes Vzz more positive, but uneven p orbitals, which aren't counted, often outweigh it."]}, "run_times": {"this_property": ["r²SCAN single point with electric field gradients (17 atoms, 8×8×8 k-mesh): 13 s on 16 vCPUs (AMD EPYC).", "r²SCAN single point with electric field gradients (17 atoms, 6×6×6 k-mesh): 21 s on 4 vCPUs (AMD EPYC).", "r²SCAN single point (17 atoms, 6×6×6 k-mesh): 34 s on 4 vCPUs (AMD EPYC).", "Together these used 7.1 vCPU-minutes."]}}